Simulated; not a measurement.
{"formula": "FeRhPt2", "space_group": "Cmmm", "property": "optical response and colour of a metal", "method": {"name": "r²SCAN", "program": "dft", "known_error": "In our tests on 21 metals, its reflectance near 633 nm missed the measured one by 4 percentage points in the median, but by 19 to 28 in copper, TiN and AuAl₂, and in an earlier test by 38 in VN."}, "notes": ["The spectrum is that of independent particles, without local fields or spin–orbit coupling. The free electrons' damping isn't calculated, but taken as 0.1 eV. The transitions between bands are smeared by 0.1 eV, and their lifetimes, which would smooth peaks and dips, are left out.", "A reflectance is a flat surface's at normal incidence, and the colour is that of its mirror reflection in daylight. They and ε are means over polarisations. The film is free-standing and has that mean ε, and the sunlight is AM1.5G. The sphere is far smaller than the wavelength, and a value for a range is a mean over photon energy.", "These are the figures of the magnetic order that is given, and can change much with that order. The plasma energy and colour can be far off if the moments are false.", "The lowest plasmon is taken as the first energy at which ε₁ rises through zero with an ε₂ under 2, or under 5 if that zero is sharp.", "The remaining notes are on the crystal's structure and ground state.", "r²SCAN puts the magnetic metals Cr, Fe and Co too low in energy beside many of their compounds, so one that has been made can seem unstable, most of all where that element is among its competing phases.", "r²SCAN can give a metal moments that are too large, or that the real one lacks, and can choose the wrong order."], "values": {"unscreened_plasma_energy_of_free_electrons_eV": 6.6, "least_unscreened_plasma_energy_over_polarisations_eV": 6.13, "polarisation_of_plasmon_and_onset": "along c", "lowest_plasmon_eV": null, "interband_onset_eV": null, "reflectance_percent": {"450 nm": 67, "550 nm": 69, "633 nm": 71, "650 nm": 71}, "permittivity_at_633_nm": {"ε1": -17, "ε2": 31}, "interband_ε2": {"0.5 eV": 78, "0.75 eV": 53, "1 eV": 42, "1.25 eV": 44, "1.5 eV": 41, "2 eV": 29, "3 eV": 14, "5 eV": 6.0}, "plasmonic_quality_−ε1/ε2_at_633_nm": 0.54, "colour_CIELAB": {"L*": 87, "a*": 0, "b*": 2, "C*": 2}, "sunlight_absorbed_by_an_opaque_piece_percent": 28, "daylight_through_a_10_nm_film_percent": 15, "width_of_hyperbolic_range_eV": 0.0, "absorption_of_a_small_sphere_in_water_um2_per_um3": {"400 to 700 nm": 11, "700 to 1350 nm": 3.1}, "mean_interband_ε2_from_800_to_2500_nm": 49}, "structure": {"cell": {"a": 5.424, "b": 7.738, "c": 2.726}, "sites": [["Fe", "2a", 0, 0, 0], ["Rh", "2b", 0.5, 0, 0], ["Pt", "4f", 0.25, 0.25, 0.5]], "relaxed_in": "r²SCAN", "starting_structure": "a calculated one from the Alexandria database"}, "ground_state": {"method": "r²SCAN", "program": "dft", "energy_above_hull_meV_per_atom": 39, "magnetic_order": "ferromagnetic"}, "notes_on_the_results": {"notes": ["The free electrons' plasma energy is 6.60 eV (6.1 along a, 6.2 along b and 7.4 along c). The plasmon is given for light polarised along c, where the crystal conducts best. That polarisation's ε₁ first rises through zero at 8.72 eV, but with an ε₂ of 3.2 that is too damped to count as a plasmon. With such a loss a zero counts only if its width is under a fifth of its energy, and this one's width is more than that energy. That polarisation has no plasmon up to 24 eV.", "For light polarised along c, the ε₂ of the transitions between bands is already over 1 at 0.3 eV, the lowest energy that is looked at, so no onset is given.", "At 633 nm, depending on the polarisation, it reflects 73% along a, 67% along b and 73% along c, a contrast of 7 points by the unrounded values.", "The absorption of a small sphere of it in water has no strong, clear peak between 0.5 and 5 eV, but rises to 89 μm² per μm³ by 5 eV. The sphere's plasmon needs ε₁ near −3.5 and a small ε₂.", "From 7.61 eV to 8 eV, the highest that is looked at, ε₁ is negative for one polarisation and positive for another. But to count as hyperbolic it has to be larger in size than ε₂ in both, and no such range is 0.05 eV wide. Within that stretch it comes nearest at 7.92 eV, where ε is −0.15 + 3.5i along a, 0.17 + 3.6i along b and −0.23 + 3.6i along c.", "The remaining notes are on the crystal's structure and ground state.", "The crystal lies 39 meV per atom above another structure of this formula, one from OQMD in space group P4/mmm."]}, "run_times": {"this_property": ["r²SCAN single point with independent-particle optics (4 atoms, 3,456 k-points, 78 bands, k·p interpolation between the k-points, spin-polarised): 1.8 min on 16 vCPUs (AMD EPYC)."]}}